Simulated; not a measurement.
{"formula": "LiLaPdGe2", "space_group": "I-4m2", "property": "orbital make-up of the electronic states", "method": {"name": "r²SCAN, with Löwdin's projections of the states", "program": "our DFT code", "known_error": "In our tests on 61 crystals, our DFT code and VASP agreed within 0.05 eV on a centre and 1 point on a share nine times in ten, but another choice of orbitals often changes a share by 10 to 60% of itself, and typically moves a centre by 0.1 eV, or by 0.3 for an early metal's d and 0.7 for a metal's p."}, "notes": ["Our DFT code projects the states on free atoms' orbitals, made orthogonal by Löwdin's method, and our own script averages over energy, so counts and shares are approximate.", "A shell's centre is the mean energy of the middle 80% of its filled states, over all its element's atoms, and its marks are the means around their 10% and 90% points. Its count includes its share of the bonds, so a formally empty shell has one too.", "Energies are from the Fermi level, and states are counted down to −12 eV, or −17 for La 5d, Ge 4s and Ge 4p. A shell may have gaps between its marks, so its centre is a mean and needn't be a level. Weight in a distant band can pull a mark far out, and the centre too.", "Densities of states are of both spins, and are converged to about 5%, except beside narrow peaks and in dips. Those at the Fermi level are averaged over about 0.1 eV, so beside a steep edge they take in its tail.", "The rest of the states lies in shells that aren't named, such as most elements' outer s, or in no orbital, as between the atoms. Most metals' empty p shells aren't projected on, so their neighbours' counts and shares take in part of that weight.", "The d shell of La is wide enough to take in part of the neighbours' states, so its weight in the filled states and at the Fermi level can be too high.", "The f shell of La is empty in the free atom, so its count is mixed in from other states, and its weight in the filled states and at the Fermi level depends much on the projection."], "values": {"filled_shells": {"La 5d": {"electrons_per_atom": 2.1, "centre_eV": -2.14, "lower_mark_eV": -7.5, "upper_mark_eV": -0.3}, "La 4f": {"electrons_per_atom": 0.2, "centre_eV": -1.57, "lower_mark_eV": -5.1, "upper_mark_eV": -0.2}, "Pd 4d": {"electrons_per_atom": 9.3, "centre_eV": -3.17, "lower_mark_eV": -4.1, "upper_mark_eV": -1.5}, "Ge 4s": {"electrons_per_atom": 1.4, "centre_eV": -8.43, "lower_mark_eV": -9.8, "upper_mark_eV": -4.1}, "Ge 4p": {"electrons_per_atom": 3.0, "centre_eV": -2.38, "lower_mark_eV": -5.4, "upper_mark_eV": -0.6}}, "states_at_the_fermi_level_per_eV_per_atom": 0.4, "mean_states_per_eV_per_atom_in_ranges_from_the_fermi_level": {"−1.5 to 0 eV": 0.66, "−0.3 to 0 eV": 0.42, "0 to 0.3 eV": 0.37, "0 to 1.5 eV": 0.27}, "shares_at_the_fermi_level_percent": {"Ge 4p": 42, "La 5d": 31, "Pd 4d": 12, "La 4f": 4, "Ge 4s": 4, "the rest": 7}, "states_at_the_fermi_level_per_eV_per_atom_of_its_element": {"La 5d": 0.62, "La 4f": 0.086, "Pd 4d": 0.25, "Ge 4s": 0.036, "Ge 4p": 0.43}}, "structure": {"cell": {"a": 4.28, "c": 10.57}, "sites": [["Li", "2a", 0, 0, 0], ["La", "2c", 0, 0.5, 0.25], ["Pd", "2b", 0, 0, 0.5], ["Ge", "4f", 0, 0.5, 0.6321]], "relaxed_in": "r²SCAN", "starting_structure": "a calculated one from the Alexandria database"}, "ground_state": {"method": "r²SCAN", "program": "our DFT code", "energy_above_hull_meV_per_atom": 0, "magnetic_order": "none"}, "notes_on_the_results": {"notes": ["Within 1.5 eV of the Fermi level the density of states, per eV and atom and averaged over about 0.1 eV, is highest (1.04) at −0.90 eV. It stays above half of that from −1.78 to −0.38 eV, which reaches beyond those 1.5 eV. Within 1.5 eV of the Fermi level it is lowest (0.17) at +1.00 eV."]}, "run_times": {"this_property": ["Our DFT code, r²SCAN single point with density of states (5 atoms, 9×9×9 k-mesh, 17×17×17 k-mesh for the density of states): 92 s on 4 vCPUs (Intel Xeon)."]}}